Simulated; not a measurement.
{"formula": "NbVW2S8", "space_group": "Pmm2", "property": "surface energy and work function", "of": {"face": "(0 1 0)", "terminations": ["2 S, with VW at 1.50 Å beneath it as cut", "2 S, with NbW at 1.56 Å beneath it as cut"]}, "method": {"name": "r²SCAN+rVV10 on a slab", "program": "dft", "known_error": "In our r²SCAN tests on four faces of Fe and Ni, work functions were 0.25 to 1.0 eV too low, and Fe's mean surface energy matched measurement; other magnets' are untested."}, "notes": ["The slab was started in the crystal's magnetic order, and no other was tried at the face.", "The surface stress is rough: in our test on one face of a metal, it went from 0.8 to 1.9 N/m with the mesh and the thickness.", "Layers, chains or molecules can stay where the learned potential left them, with forces under the limit, so the outer atoms' moves are unsure.", "The moments are sizes, for each element's outermost atoms, however deep those lie. Each is within a sphere whose radius is about 0.4 of its atom's shortest bond, so a change in that bond at the face changes the value by that alone.", "The cut breaks no bond between nearest neighbours.", "The slab's two sides differ, so its energy and stress are their means, and any pair of numbers is in the order of the terminations.", "The slab is bare and stoichiometric. A learned potential (PET-OMat) chose its cut and starting positions, from which r²SCAN+rVV10 relaxed it, with its middle held. A reconstruction may have been missed, and no other thickness was tried.", "The values leave out spin–orbit coupling.", "The remaining notes are on the crystal's structure and ground state.", "Without a U, r²SCAN+rVV10 can turn an insulating sulfide or selenide with moments into a metal, as r²SCAN did GaV₄S₈ in our tests, though most such metals had no gap in HSE06 either.", "r²SCAN+rVV10 can give a metal moments that are too large, or that the real one lacks, and can choose the wrong order."], "structure": {"cell": {"a": 3.211, "b": 12.253, "c": 5.59}, "sites": [["Nb", "1a", 0, 0, 0], ["V", "1b", 0, 0.5, 0.3489], ["W", "1c", 0.5, 0, 0.5123], ["W", "1d", 0.5, 0.5, 0.8325], ["S", "2g", 0, 0.1256, 0.3445], ["S", "2g", 0, 0.3776, 0.0108], ["S", "2h", 0.5, 0.1297, 0.8347], ["S", "2h", 0.5, 0.377, 0.5011]], "relaxed_in": "r²SCAN+rVV10", "starting_structure": "a calculated one, made by putting other elements into a structure from the Materials Project or the Crystallography Open Database and relaxing it with the learned potential PET-OMat", "slab": {"atoms": 24, "thickness_A": 12.3, "surface_cell": {"a": 3.21, "b": 11.18, "gamma": 90.0}}}, "values": {"mean_surface_energy_J_per_m2": 0.2, "cleavage_energy_meV_per_A2": 25.2, "work_function_eV": [6.08, 6.09], "mean_tensile_surface_stress_averaged_over_directions_N_per_m": 0.0, "outer_atoms_move_out_from_slab_middle_A": [{"S": 0.0}, {"S": 0.0}], "moment_within_spheres_of_topmost_atoms_μB": [{"V": 0.65}, {"V": 0.65}], "their_moment_within_spheres_in_the_crystal_μB": [{"V": 0.63}, {"V": 0.63}]}, "ground_state": {"method": "r²SCAN+rVV10", "program": "dft", "energy_above_hull_meV_per_atom": 43, "magnetic_order": "antiferromagnetic"}, "run_times": {"this_property": ["The learned potential PET-OMat, first guess at the structure, which DFT may not use (24 atoms): 12 s on 4 vCPUs (Intel Xeon).", "The learned potential PET-OMat, screening and relaxations of candidate slabs, 2 runs: 5.2 min (at most 164 atoms, 5 faces) and 5.8 min (at most 96 atoms, 8 faces) on 16 vCPUs (AMD EPYC).", "r²SCAN+rVV10 relaxation in a fixed cell (24 atoms, 48 k-points, spin-polarised, cell with vacuum, 4 steps): 58 s on 16 vCPUs (Intel Xeon).", "r²SCAN+rVV10 single point, 2 runs (24 atoms, spin-polarised): 89 s (85 k-points, cell with vacuum) and 2.4 min (510 k-points) on 16 vCPUs (Intel Xeon).", "Together these used 4.2 vCPU-hours."]}}